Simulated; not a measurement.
{"reaction": "Sn(NMe2)4 + HF → SnF(NMe2)3 + HNMe2", "what": "Exchange of NMe2 in tetrakis(dimethylamido)tin (TDMASn) with HF, in the gas", "ligands": {"NMe2": "dimethylamido"}, "about": "Each species is calculated as one uncharged molecule in vacuum, in its lowest form found, whatever its form in a real solid, liquid or vapour. Molecules are chosen to fill series, and some have never been made.", "series": ["Exchange of NMe2 in M(NMe2)4 with HF, in the gas", "Exchange of X in Sn(NMe2)3X with HF, in the gas", "Exchange of X in SnX4 with HF, in the gas", "Exchange of NMe2 in Sn(NMe2)3Z with HF, in the gas", "Exchange of NMe2 in Sn(NMe2)4 with a co-reactant, in the gas"], "method": {"program": "The DFT code, in Gaussian basis sets, with all electrons and scalar relativity (X2C).", "structures": "Shapes, conformers and spins were searched with the learned potential OrbMol-v2. The lowest few of each spin were then relaxed in PBE0-D3(BJ), which also gave the harmonic vibrations. That used x2c-TZVPPall on C and H, and the energies' basis on other atoms.", "energies": "Single points on those structures, each with a search for lower electronic states, in x2c-TZVPPall (quadruple zeta from K on) with added diffuse functions, and with no counterpoise correction. Open shells are unrestricted, and so is a singlet where that lowers it. Each species has the spin that is lowest in ωB97M-V, which is the main method. ωB97M(2) is a double hybrid.", "CCSD(T)": "On restricted Hartree–Fock orbitals, in x2c-TZVPPall, plus MP2's change on going to x2c-QZVPPall with added diffuse functions. Hf to Hg instead have cc-pwCVTZ-PP and cc-pwCVQZ-PP, with core potentials. The valence is correlated, with any shells just under it, and the rest is frozen. It isn't extrapolated to a complete basis.", "thermal_terms": "An ideal gas at 1 bar, of rigid rotors with PBE0-D3(BJ)'s unscaled harmonic vibrations. The entropy of modes under about 100 cm⁻¹ is damped by Grimme's formula. Only one conformer counts, so entropies and free energies of floppy molecules are rough. All the methods share these terms, and the spin–orbit shift.", "charges_and_bond_orders": "Intrinsic charges and spin populations come from the DFT code's own form of intrinsic atomic orbitals, and bond orders are Wiberg–Mayer indices in similar orbitals.", "spin_orbit_coupling": "Its shift is that of self-consistent two-component PBE0, in a triple-zeta basis with spin–orbit core potentials on heavy atoms. A light degenerate radical has its first-order lowering instead, and a free F, Cl or Br atom has its hydride's shift plus that lowering (an atom's from the DFT code's built-in PBE atom)."}, "check_against_measurements": "This reaction counts as unchecked, as the check had too few cases like it. On 30 measured exchange enthalpies (nearly all the mean, per ligand, of replacing all of a centre's halides, methyls or hydrides with HF or water), ωB97M-V is off by a mean of 5 kJ/mol (11%), and passes the marks that were set beforehand.", "check_of_the_search": "Of 139 random reactions that were searched again, with 2.5 times the effort and other random starts, 0 of 263 species and 2 of 32 saddles came out over 4 kJ/mol lower. The largest fall in a barrier was 41 kJ/mol (13%). The reaction enthalpies moved by a mean of 0.1 kJ/mol (0.04%). That leaves out 1 whose repeat hadn't ended.", "products_less_reactants": {"enthalpy_at_298_K_kJ_per_mol": {"ωB97M-V": -65.3, "PBE0-D3(BJ)": -63.4, "r²SCAN-D4": -73.6, "ωB97M(2)": -63.8, "CCSD(T)": -55.3}, "agreement": "The 5 values agree on its sign. They span 18 kJ/mol, or 28% of ωB97M-V's.", "its_parts_kJ_per_mol": {"ωB97M-V electronic energy": -71.0, "spin–orbit shift": 0.1, "PBE0-D3(BJ) zero-point energy": 9.3, "heating to 298 K": -3.8}, "PBE0-D3(BJ)_entropy_at_298_K_J_per_mol_K": 50, "ωB97M-V_Gibbs_energy_at_1_bar_kJ_per_mol": {"298 K": -80, "500 K": -91, "700 K": -101}, "D3(BJ)_dispersion's_part_of_PBE0's_value_kJ_per_mol": 17.8}, "barrier": {"path": "One step, in the reactant's spin, in which one molecule of the co-reactant binds to the centre, and passes a hydrogen to the leaving ligand's donor atom. No other mechanism was searched, and one may be faster. Any complex of the two reactants isn't calculated here. Where a Lewis acid meets a base such as NH3 or H2O, the barrier from their complex can be higher by 100 kJ/mol or more.", "search": "It's the lowest found in 40 tries with the learned potential OrbMol-v2, refined in PBE0-D3(BJ). Only the potential's own saddle, which lies close by, was followed downhill to both sides.", "check_against_measurements": "This kind of step is unchecked, as the check had no such case. A check on 9 measured activation energies (of β-hydride elimination from alkyls of B, Al and Ga, and of the decay of SiH4, Si2H6 and GeH4) missed its marks, as only 5 gave a saddle in PBE0. With ωB97M-V added for such saddles, 9 of the same cases give one, and ωB97M-V is off by a mean of 10 kJ/mol (6.3%), and most on Si2H6, whose saddle lies under its products. Its changes between like molecules are 83% off, and too few are clear for a verdict.", "notes": ["The saddle lies below the separate reactants, which first bind to each other."], "from_the_separate_reactants_to_the_saddle_without_tunnelling": {"enthalpy_at_298_K_kJ_per_mol": {"ωB97M-V": -55.1, "PBE0-D3(BJ)": -59.1, "r²SCAN-D4": -68.4, "ωB97M(2)": -52.7, "CCSD(T)": -48.4}, "agreement": "The 5 values agree on its sign. They span 20 kJ/mol, or 36% of ωB97M-V's.", "its_parts_kJ_per_mol": {"ωB97M-V electronic energy": -53.8, "spin–orbit shift": 0.0, "PBE0-D3(BJ) zero-point energy": 4.7, "heating to 298 K": -6.0}, "PBE0-D3(BJ)_entropy_at_298_K_J_per_mol_K": -138, "ωB97M-V_Gibbs_energy_at_1_bar_kJ_per_mol": {"298 K": -14, "500 K": 14, "700 K": 42}, "D3(BJ)_dispersion's_part_of_PBE0's_value_kJ_per_mol": -9.7}, "saddle_in_PBE0-D3(BJ)": {"imaginary_wavenumber_cm⁻¹": 232, "breaking": [{"bond": "F–H", "length_Å": 1.148, "order": 0.37}, {"bond": "Sn–N", "length_Å": 2.133, "order": 0.57}], "forming": [{"bond": "N–H", "length_Å": 1.255, "order": 0.45}, {"bond": "Sn–F", "length_Å": 2.723, "order": 0.08}], "moving_hydrogen's_intrinsic_charge_e": 0.37, "centre's_intrinsic_charge_e": 1.51, "atoms_Å": "Sn 0.000 0.000 0.000; C 2.655 1.385 -0.501; N 1.372 1.476 0.142; C 0.934 2.837 0.325; H 2.974 0.347 -0.599; H 3.421 1.907 0.089; H 2.669 1.830 -1.510; H 0.865 3.395 -0.623; H -0.048 2.863 0.801; H 1.635 3.384 0.970; C -1.708 -1.081 -2.279; N -0.620 -0.213 -1.895; C -0.447 0.911 -2.784; H -1.817 -1.898 -1.566; H -2.668 -0.545 -2.342; H -1.513 -1.511 -3.270; H 0.374 1.550 -2.450; H -1.349 1.536 -2.862; H -0.204 0.562 -3.796; C 1.939 -1.713 1.637; N 1.166 -1.740 0.405; C 1.907 -2.308 -0.713; H 1.308 -1.389 2.466; H 2.795 -1.035 1.569; H 2.311 -2.717 1.867; H 2.855 -1.789 -0.886; H 1.308 -2.246 -1.622; H 2.131 -3.361 -0.512; C -2.668 0.030 1.325; N -1.323 0.559 1.404; C -0.854 0.686 2.764; H -3.000 -0.018 0.287; H -3.351 0.700 1.862; H -2.759 -0.977 1.749; H -0.863 -0.266 3.317; H -1.497 1.385 3.314; H 0.161 1.088 2.785; F -1.082 -2.453 0.481; H 0.058 -2.316 0.518"}}, "rates": {"method": "Transition-state theory for this one path, with no tunnelling or recrossing, for a free precursor molecule in 100 Pa of the co-reactant. It's capped where the step or its reverse would outrun the collisions of hard spheres 5 Å across. Where the two bind by over about 90 kJ/mol, most of the precursor can be held as their complex, and reacts more slowly than this. It's the forward rate alone, in the high-pressure limit, so a small molecule at a reactor's pressure can be far slower, and a surface far faster. The rates aren't checked against measurements, and an error of 10 kJ/mol changes one 8-fold at 300 °C. The methods share their entropies, whose error can be tenfold too, and isn't in the spread.", "200 °C": "In every method it's at the cap that the reactants' meeting sets, 10^6.9 per s, so the energies don't limit it.", "300 °C": "In every method it's at the cap that the reactants' meeting sets, 10^6.9 per s, so the energies don't limit it.", "400 °C": {"log10_of_the_rate_per_s": {"ωB97M-V": 6.9, "PBE0-D3(BJ)": 6.9, "r²SCAN-D4": 6.9, "ωB97M(2)": 6.9, "CCSD(T)": 6.7}, "spread_across_methods_in_powers_of_ten": 0.2, "at the cap that the reactants' meeting sets": ["ωB97M-V", "PBE0-D3(BJ)", "r²SCAN-D4", "ωB97M(2)"]}}, "species": [{"species": "Sn(NMe2)4", "name": "tetrakis(dimethylamido)tin (TDMASn)", "formula": "C8H24N4Sn", "spin": "singlet", "starts_relaxed": {"by the learned potential": 32, "by DFT, until clearly higher": 2}, "in_PBE0-D3(BJ)": {"bonds_to_the_centre": [{"ligand": "NMe2", "count": 4, "distances_Å": {"Sn–N": 2.022}, "bond_order": 0.78, "relaxed_force_constant_N_per_m": 256, "ligand's_intrinsic_charge_e": -0.37}], "angles_degrees": {"N–Sn–N": [104, 105, 120]}, "centre's_charge_e": {"intrinsic": 1.48, "Bader": 2.17}, "dipole_moment_D": 0.0, "highest_filled_level_eV": -5.77, "orbital_gap_eV": 5.5, "zero_point_energy_kJ_per_mol": 857.6, "entropy_at_298_K_J_per_mol_K": 597, "strongest_harmonic_infrared_bands_[cm⁻¹,km/mol]": [[987, 449], [1232, 249], [2955, 856], [3007, 462], [3108, 113]], "atoms_Å": "Sn 0.000 0.000 0.000; C 2.194 2.009 -0.328; N 0.949 1.750 0.354; C 0.155 2.944 0.525; H 2.751 1.083 -0.484; H 2.825 2.681 0.270; H 2.054 2.486 -1.311; H -0.061 3.456 -0.426; H -0.799 2.711 1.002; H 0.681 3.663 1.167; C -2.097 0.410 -2.096; N -0.892 -0.321 -1.787; C -0.058 -0.526 -2.946; H -2.684 0.592 -1.194; H -1.898 1.386 -2.568; H -2.724 -0.163 -2.792; H 0.867 -1.038 -2.674; H 0.216 0.415 -3.449; H -0.578 -1.148 -3.686; C 2.402 -1.332 1.188; N 1.461 -1.395 0.096; C 1.142 -2.752 -0.280; H 2.588 -0.297 1.481; H 3.364 -1.772 0.890; H 2.060 -1.878 2.082; H 2.037 -3.266 -0.654; H 0.393 -2.770 -1.074; H 0.753 -3.350 0.560; C -2.501 -1.083 1.237; N -1.518 -0.032 1.337; C -1.237 0.332 2.705; H -2.659 -1.370 0.196; H -3.466 -0.744 1.639; H -2.220 -1.990 1.796; H -0.908 -0.522 3.318; H -2.136 0.745 3.183; H -0.458 1.095 2.752"}}, {"species": "HF", "name": "hydrogen fluoride", "formula": "HF", "smiles": "F", "spin": "singlet"}, {"species": "SnF(NMe2)3", "name": "tris(dimethylamido)fluorotin", "formula": "C6H18FN3Sn", "spin": "singlet", "starts_relaxed": {"by the learned potential": 32, "by DFT, until clearly higher": 3}, "in_PBE0-D3(BJ)": {"bonds_to_the_centre": [{"ligand": "F", "count": 1, "distances_Å": {"Sn–F": 1.934}, "bond_order": 0.56, "relaxed_force_constant_N_per_m": 335, "ligand's_intrinsic_charge_e": -0.61}, {"ligand": "NMe2", "count": 2, "distances_Å": {"Sn–N": 2.01}, "bond_order": 0.79, "relaxed_force_constant_N_per_m": 264, "ligand's_intrinsic_charge_e": -0.35}, {"ligand": "NMe2", "count": 1, "distances_Å": {"Sn–N": 1.991}, "bond_order": 0.85, "relaxed_force_constant_N_per_m": 297, "ligand's_intrinsic_charge_e": -0.34}], "angles_degrees": {"F–Sn–N": [102, 116], "N–Sn–N": [106, 125]}, "centre's_charge_e": {"intrinsic": 1.65, "Bader": 2.28}, "dipole_moment_D": 2.59, "highest_filled_level_eV": -6.07, "orbital_gap_eV": 5.43, "zero_point_energy_kJ_per_mol": 648.7, "entropy_at_298_K_J_per_mol_K": 550, "strongest_harmonic_infrared_bands_[cm⁻¹,km/mol]": [[990, 299], [1235, 122], [2964, 443], [2978, 176], [3018, 273]], "atoms_Å": "Sn 0.000 0.000 0.000; F -0.492 1.523 1.086; C 2.193 -0.149 2.034; N 1.865 -0.378 0.646; C 2.577 -1.492 0.068; H 3.259 0.094 2.129; H 1.626 0.696 2.427; H 1.999 -1.023 2.675; H 2.306 -1.622 -0.983; H 2.392 -2.446 0.586; H 3.658 -1.308 0.106; C 1.302 0.989 -2.514; N 0.145 0.334 -1.957; C -1.034 0.429 -2.783; H 2.153 0.911 -1.836; H 1.125 2.056 -2.712; H 1.587 0.522 -3.466; H -1.883 -0.057 -2.300; H -1.315 1.471 -2.992; H -0.867 -0.067 -3.748; C -1.576 -2.496 -0.408; N -1.584 -1.212 0.251; C -2.268 -1.226 1.522; H -1.058 -2.436 -1.369; H -1.097 -3.289 0.187; H -2.605 -2.820 -0.612; H -2.240 -0.238 1.983; H -3.322 -1.495 1.375; H -1.844 -1.951 2.234"}}, {"species": "HNMe2", "name": "dimethylamine", "formula": "C2H7N", "smiles": "CNC", "spin": "singlet"}], "run_times": ["search over shapes, conformers and spins, with the learned potential OrbMol-v2, 4 runs (2 to 37 atoms): 10 to 661 s each on 4 vCPUs (AMD EPYC).", "PBE0-D3(BJ) relaxations and vibrations, in the DFT code, 2 runs (29 to 37 atoms): 293 to 335 s each on 16 vCPUs (AMD EPYC).", "single points in four functionals, with PBE0's charges and bond orders, in the DFT code, 3 runs (29 to 39 atoms): 97 to 165 s each on 16 vCPUs (AMD EPYC).", "PBE0-D3(BJ) relaxations and vibrations, in the DFT code, 2 runs (2 to 10 atoms): 4 to 17 s each on 4 vCPUs (AMD EPYC).", "single points in four functionals, with PBE0's charges and bond orders, in the DFT code, 2 runs (2 to 10 atoms): 9 to 28 s each on 4 vCPUs (AMD EPYC).", "PBE0 single points without and with spin–orbit coupling, in the DFT code, 2 runs (37 to 39 atoms): 16 to 18 s each on 16 vCPUs (AMD EPYC).", "CCSD(T) in a triple-zeta basis, and MP2 in a quadruple-zeta one, in the DFT code, 2 runs (29 to 37 atoms): 51 to 81 s each on one H200.", "PBE0 single points without and with spin–orbit coupling, in the DFT code, 2 runs (2 to 10 atoms): 3 to 4 s each on 4 vCPUs (AMD EPYC).", "CCSD(T) in a triple-zeta basis, and MP2 in a quadruple-zeta one, in the DFT code (2 atoms): 3 s on 4 vCPUs (AMD EPYC).", "PBE0 single points without and with spin–orbit coupling, in the DFT code (29 atoms): 15 s on 8 vCPUs (AMD EPYC).", "CCSD(T) in a triple-zeta basis, and MP2 in a quadruple-zeta one, in the DFT code (10 atoms): 11 s on 8 vCPUs (AMD EPYC).", "search for the saddle point, with the learned potential OrbMol-v2 (39 atoms): 1,832 s on 4 vCPUs (AMD EPYC).", "PBE0-D3(BJ) saddle search and vibrations, in the DFT code (39 atoms): 308 s on 16 vCPUs (AMD EPYC).", "CCSD(T) in a triple-zeta basis, and MP2 in a quadruple-zeta one, in the DFT code (39 atoms): 133 s on one H100."]}